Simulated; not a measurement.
{"property": "core-level binding energies and their shifts (XPS)", "surface": "Mo(110), with half a layer of O in threefold hollows (2×1)", "species": "CoCp(CO)2 (dicarbonyl(cyclopentadienyl)cobalt), adsorbed whole. 2 of its C are each bonded to 3 Mo of the surface; 1 of its O is bonded to 2 Mo of the surface; 1 of its O is bonded to 1 Mo of the surface.", "structure_from": "r²SCAN+rVV10 in our DFT code relaxed it, after a search with a learned potential. It's the lowest structure found in which the adsorbate stays whole, and its reactions, which may lead lower, weren't searched for. In that functional it lies at -1.93 eV from the clean slab and the free adsorbate.", "series": ["Core levels after adsorption of CoCp(CO)2 on metals with adsorbed O, changing the metal, with its usual cover of O", "Core levels after adsorption of CoCp(CO)2 on the metals, nitrides and oxides that meet in selective deposition, changing the surface"], "slab": "The slab was cut from the bulk crystal, with 4 atomic layers. The lowest 2 are held at the bulk's places. Here its cell has 64 Mo, 10 O, Co, 7 C and 5 H in all, on 1.12 nm², which makes 0.89 of the added species per nm². The pattern of O is borrowed from W(110).", "definition": "A binding energy is the energy that takes one electron out of that atom's core shell, with the other electrons relaxed and the nuclei held, as in the main line of an X-ray photoelectron spectrum (XPS). It counts from the Fermi level. For a shift from a gas, the clean face's work function is added. A shift is this line less the other, so that a positive one is a higher binding energy. Its initial-state part is the change in the depth of the shell's Kohn–Sham level without a hole, and its final-state part is the rest, which is negative where the hole is better screened. Satellites, multiplets and vibrations are left out.", "method": "Plane-wave PAW DFT in VASP 6.6.1, in r²SCAN, RPBE and PBEsol, all on that one structure, with a cutoff of 450 eV, real-space projectors, Gaussian smearing of 0.15 eV, a Γ-centred 3×3 mesh, and the Coulomb kernel cut off across the vacuum. The PAW files are Mo_sv, O, Co, C and H. Each energy is the difference of two self-consistent total energies, with and without the hole (ΔSCF). The hole is spherical and has no spin, and the rest of the core is frozen. The runs have no spin. The electron goes to the Fermi level. Our own classical correction, for a charge and its mirror image with the calculated dipole, takes out the repulsion of the hole's periodic images. Charges are Bader's, from critic2, and count the hole's own. They're only a rough guide to a shift, since a hole makes its atom's basin swell, and the border between two atoms of one element moves easily. So a species' gain of Bader electrons overstates what the hole draws from the slab, most of all where its atom is bonded to the surface. A bond here is a distance within about 0.4 Å of the sum of two covalent radii.", "scale": "The calculation gives only differences, so each functional is made to match one measured line of each element, which no shift depends on: Co 2p3/2 at 778.06 eV from the Fermi level in CoTe₂ (as given by Shelke et al., 2025); O 1s at 539.9 eV in H2O gas (as given by Ozaki et al., 2016); C 1s at 290.84 eV in CH4 gas (as given by Wang and Chong, 2025); Mo 3d5/2 at 227.9 eV from the Fermi level in molybdenum (as given by the X-Ray Data Booklet).", "known_errors": "Our lab check was on faces of metals, clean and with atoms or small molecules. r²SCAN missed 19 measured shifts of the substrate's own top atoms by 0.07 eV on average, or 20% of their mean size (RPBE by 0.06 eV and PBEsol by 0.06 eV), and by 0.1 at most, and had the right sign in 15 of the 15 of 0.2 eV or more. It missed 34 binding energies by 0.20 eV on average, or 0.05% (RPBE by 0.26 eV and PBEsol by 0.27 eV), and by 0.7 at most. In a change of those from one species or surface to another it missed by 0.29 eV, or 23% of the changes' mean size. That met our own marks. It had no case like this one, with such a species on this sort of substrate, so these values' errors may be larger. A transition metal's own line in a compound is less sure: r²SCAN missed 6 measured shifts of Ti, Cr, Fe and Co between gases by 0.45 eV on average, or 18% (HSE06 by 0.30 eV). The scale of Co is set in a metallic crystal, and carries over to other materials less well. On such scales r²SCAN's binding energies of gases were off from measurements by -0.1 to +0.1 eV for Sn, -1.2 to -0.3 eV for Ti, -1.1 to -0.3 eV for Cr, +0.3 to +0.4 eV for Fe and +0.2 to +0.9 eV for Co (at most 0.3%), and no other element was tested. A distance between such a line and another element's has that error too, and shifts between like compounds should be surer. On the molecules by which we chose the PAW files, r²SCAN's shifts differed on average from those of all-electron PySCF, whose whole core relaxes, by 0.04 eV for Co (5%; 2 molecules; 0.17 eV in the final-state part alone), 0.03 eV for O (2%; 8 molecules; 0.05 eV in the final-state part alone), 0.05 eV for C (1%; 10 molecules; 0.03 eV in the final-state part alone) and 0.17 eV for Mo (3%; 4 molecules; 0.04 eV in the final-state part alone). In tests on Al, Cu or Ru, a line moved by 0.02 eV on average and 0.07 at most with the holes twice as far apart, at the same coverage (6 holes, in PBEsol); by 0.01 eV on average and 0.02 at most with a finer k-mesh (6 holes, in PBEsol); by 0.04 eV on average and 0.14 at most with a cutoff of 600 eV and exact projectors (6 holes, in r²SCAN). At the top of a tall species the holes' distance moved one by 0.11 eV. No thicker slab of a metal was tested. No shift of a surface species from a free molecule was checked against measurements, and such a one also has the error of the face's vacuum level. The lines are for this coverage, and include the field of the species in the other cells. In three PBEsol tests outside metals, a quarter of the coverage moved a line by 0.14 to 0.37 eV, or 14 to 27% of the species' change to the vacuum level. A line also depends on its structure: bonds 0.02 Å shorter moved one molecule's Hf 4f by 0.22 eV.", "substrate": {"about": "Its own lines are of a hole in a supercell of 64 atoms of the bulk crystal, at the slab's calculated lattice. The scales' crystals have lattices of their own, so even a pure metal's line can differ a little from the one that sets its scale.", "binding_energy_eV": {"Mo 3d5/2": {"r²SCAN": 227.9, "RPBE": 227.9, "PBEsol": 227.9}}, "clean_face's_work_function_eV": {"r²SCAN": 5.09, "RPBE": 4.9, "PBEsol": 5.16}, "work_function_with_the_species_in_r²SCAN_eV": 4.32}, "lines": [{"line": "Co 2p3/2", "atom": "Co1", "which_is": "Co in CoCp(CO)2, bonded to 7 C", "atoms_like_it_with_itself": 1, "bond_lengths_ang": {"C": "1.78 to 2.09"}, "height_over_the_clean_face's_outermost_heavy_atom_ang": 1.5, "binding_energy_eV": {"r²SCAN": 779.24, "RPBE": 779.23, "PBEsol": 779.24}, "shifts": [{"from": "free CoCp(CO)2's Co bonded to 7 C", "eV": {"r²SCAN": -2.14, "RPBE": -2.2, "PBEsol": -2.03}, "initial-state_part_in_r²SCAN_eV": 1.09, "final-state_part_in_r²SCAN_eV": -3.23}], "in_r²SCAN": {"bader_charge_without_and_with_the_hole_e": [0.63, 0.46], "species'_gain_of_bader_electrons_with_the_hole": 1.0, "correction_for_the_hole's_images_already_included_eV": 0.0}}, {"line": "O 1s", "atom": "O2", "which_is": "O in CoCp(CO)2, bonded to C, and to 2 Mo of the surface", "atoms_like_it_with_itself": 1, "bond_lengths_ang": {"C": [1.31], "surface Mo": [2.15, 2.28]}, "height_over_the_clean_face's_outermost_heavy_atom_ang": 0.6, "binding_energy_eV": {"r²SCAN": 531.46, "RPBE": 531.47, "PBEsol": 531.65}, "shifts": [{"from": "free CoCp(CO)2's O bonded to C", "eV": {"r²SCAN": -2.46, "RPBE": -2.49, "PBEsol": -2.27}, "initial-state_part_in_r²SCAN_eV": 0.67, "final-state_part_in_r²SCAN_eV": -3.13}], "in_r²SCAN": {"bader_charge_without_and_with_the_hole_e": [-1.15, -0.76], "species'_gain_of_bader_electrons_with_the_hole": 0.81, "correction_for_the_hole's_images_already_included_eV": 0.0}}, {"line": "C 1s", "atom": "C3", "which_is": "C in CoCp(CO)2, bonded to O and Co, and to 3 Mo of the surface", "atoms_like_it_with_itself": 2, "bond_lengths_ang": {"O": [1.31], "Co": [1.78], "surface Mo": [2.23, 2.27, 2.3]}, "height_over_the_clean_face's_outermost_heavy_atom_ang": 0.4, "binding_energy_eV": {"r²SCAN": 284.82, "RPBE": 284.85, "PBEsol": 285.07}, "shifts": [{"from": "free CoCp(CO)2's C bonded to O and Co", "eV": {"r²SCAN": -2.91, "RPBE": -2.79, "PBEsol": -2.64}, "initial-state_part_in_r²SCAN_eV": 0.73, "final-state_part_in_r²SCAN_eV": -3.64}], "in_r²SCAN": {"bader_charge_without_and_with_the_hole_e": [0.05, -0.56], "species'_gain_of_bader_electrons_with_the_hole": 1.06, "range_of_the_like_atoms'_initial-state_shifts_from_this_one_eV": [0.0, 0.2], "correction_for_the_hole's_images_already_included_eV": 0.0}}, {"line": "O 1s", "atom": "O4", "which_is": "O in CoCp(CO)2, bonded to C, and to Mo of the surface", "atoms_like_it_with_itself": 1, "bond_lengths_ang": {"C": [1.24], "surface Mo": [2.2]}, "height_over_the_clean_face's_outermost_heavy_atom_ang": 1.0, "binding_energy_eV": {"r²SCAN": 531.31, "RPBE": 531.29, "PBEsol": 531.44}, "shifts": [{"from": "free CoCp(CO)2's O bonded to C", "eV": {"r²SCAN": -2.62, "RPBE": -2.68, "PBEsol": -2.5}, "initial-state_part_in_r²SCAN_eV": 0.59, "final-state_part_in_r²SCAN_eV": -3.21}], "in_r²SCAN": {"bader_charge_without_and_with_the_hole_e": [-1.16, -0.78], "species'_gain_of_bader_electrons_with_the_hole": 0.85, "correction_for_the_hole's_images_already_included_eV": 0.0}}, {"line": "C 1s", "atom": "C5", "which_is": "C in CoCp(CO)2, bonded to H, 2 C and Co", "atoms_like_it_with_itself": 5, "bond_lengths_ang": {"H": [1.08], "C": [1.42, 1.42], "Co": [2.09]}, "height_over_the_clean_face's_outermost_heavy_atom_ang": 2.8, "binding_energy_eV": {"r²SCAN": 284.35, "RPBE": 284.35, "PBEsol": 284.42}, "shifts": [{"from": "free CoCp(CO)2's C bonded to H, 2 C and Co", "eV": {"r²SCAN": -1.46, "RPBE": -1.55, "PBEsol": -1.44}, "initial-state_part_in_r²SCAN_eV": 0.79, "final-state_part_in_r²SCAN_eV": -2.25}], "in_r²SCAN": {"bader_charge_without_and_with_the_hole_e": [-0.11, -1.24], "species'_gain_of_bader_electrons_with_the_hole": 0.77, "range_of_the_like_atoms'_initial-state_shifts_from_this_one_eV": [-0.04, 0.11], "correction_for_the_hole's_images_already_included_eV": -0.03}}, {"line": "Mo 3d5/2", "atom": "Mo6", "which_is": "surface Mo bonded to O and 10 Mo, and to 2 C of the species", "atoms_like_it_with_itself": 1, "bond_lengths_ang": {"O": [2.12], "Mo": "2.63 to 3.36", "species C": [2.17, 2.23]}, "height_over_the_clean_face's_outermost_heavy_atom_ang": -0.9, "binding_energy_eV": {"r²SCAN": 228.35, "RPBE": 228.29, "PBEsol": 228.29}, "shifts": [{"from": "the substrate's own line", "eV": {"r²SCAN": 0.46, "RPBE": 0.4, "PBEsol": 0.39}, "initial-state_part_in_r²SCAN_eV": 0.59, "final-state_part_in_r²SCAN_eV": -0.13}], "in_r²SCAN": {"bader_charge_without_and_with_the_hole_e": [0.84, 0.36], "correction_for_the_hole's_images_already_included_eV": 0.0}}, {"line": "Mo 3d5/2", "atom": "Mo7", "which_is": "surface Mo bonded to O and 10 Mo, and to O and C of the species", "atoms_like_it_with_itself": 2, "bond_lengths_ang": {"O": [2.07], "Mo": "2.63 to 3.32", "species O": [2.15], "species C": [2.27]}, "height_over_the_clean_face's_outermost_heavy_atom_ang": -1.2, "binding_energy_eV": {"r²SCAN": 228.19, "RPBE": 228.14, "PBEsol": 228.14}, "shifts": [{"from": "the substrate's own line", "eV": {"r²SCAN": 0.29, "RPBE": 0.25, "PBEsol": 0.24}, "initial-state_part_in_r²SCAN_eV": 0.38, "final-state_part_in_r²SCAN_eV": -0.09}], "in_r²SCAN": {"bader_charge_without_and_with_the_hole_e": [0.61, 0.15], "range_of_the_like_atoms'_initial-state_shifts_from_this_one_eV": [0.0, 0.09], "correction_for_the_hole's_images_already_included_eV": 0.0}}, {"line": "Mo 3d5/2", "atom": "Mo8", "which_is": "surface Mo bonded to 2 O and 10 Mo, and to C of the species", "atoms_like_it_with_itself": 2, "bond_lengths_ang": {"O": [2.07, 2.08], "Mo": "2.63 to 3.32", "species C": [2.3]}, "height_over_the_clean_face's_outermost_heavy_atom_ang": -1.0, "binding_energy_eV": {"r²SCAN": 228.22, "RPBE": 228.18, "PBEsol": 228.18}, "shifts": [{"from": "the substrate's own line", "eV": {"r²SCAN": 0.32, "RPBE": 0.28, "PBEsol": 0.29}, "initial-state_part_in_r²SCAN_eV": 0.39, "final-state_part_in_r²SCAN_eV": -0.07}], "in_r²SCAN": {"bader_charge_without_and_with_the_hole_e": [0.72, 0.27], "range_of_the_like_atoms'_initial-state_shifts_from_this_one_eV": [0.0, 0.13], "correction_for_the_hole's_images_already_included_eV": 0.0}}, {"line": "Mo 3d5/2", "atom": "Mo9", "which_is": "surface Mo bonded to 2 O and 10 Mo, and to O of the species", "atoms_like_it_with_itself": 1, "bond_lengths_ang": {"O": [2.04, 2.11], "Mo": "2.63 to 3.19", "species O": [2.28]}, "height_over_the_clean_face's_outermost_heavy_atom_ang": -1.1, "binding_energy_eV": {"r²SCAN": 228.34, "RPBE": 228.3, "PBEsol": 228.31}, "shifts": [{"from": "the substrate's own line", "eV": {"r²SCAN": 0.45, "RPBE": 0.41, "PBEsol": 0.41}, "initial-state_part_in_r²SCAN_eV": 0.56, "final-state_part_in_r²SCAN_eV": -0.11}], "in_r²SCAN": {"bader_charge_without_and_with_the_hole_e": [0.78, 0.32], "correction_for_the_hole's_images_already_included_eV": 0.0}}], "agreement_of_the_functionals": {"shifts_whose_sign_they_agree_on": 9, "shifts_whose_sign_they_disagree_on": 0, "their_mean_span": "0.13 eV, or 9% of the shifts' mean size"}, "clean_face's_top_atoms'_binding_energies_in_r²SCAN_eV": ["O bonded to 3 Mo, 0.0 Å deep: 530.12", "Mo bonded to 2 O and 10 Mo, 1.1 Å deep: 228.29", "Mo bonded to O and 10 Mo, 1.2 Å deep: 228.05", "Mo bonded to 14 Mo, 3.4 Å deep: 228.01"], "structure": {"about": "In Å, with z along the outward normal. The atoms with lines are numbered, and the rest of the species and the slab's nearest atoms follow.", "cell_ang": [[10.891, 0.0, 0.0], [-3.63, 10.268, 0.0], [0.0, 0.0, 22.0]], "atoms": ["Co1 0.00 0.00 0.00", "O2 -0.69 2.60 -0.86", "C3 -0.17 1.41 -1.08", "O4 1.47 -2.34 -0.49", "C5 -1.62 -0.33 1.28", "Mo6 1.22 0.28 -2.40", "Mo7 0.40 2.90 -2.68", "Mo8 -1.40 0.12 -2.53", "Mo9 -2.22 2.76 -2.54", "C -0.63 -1.33 1.46", "C 0.58 -0.68 1.86", "C 0.34 0.72 1.92", "C -1.02 0.93 1.56", "H -2.62 -0.49 0.91", "H -0.75 -2.39 1.27", "H 1.53 -1.17 2.02", "H 1.06 1.48 2.13", "H -1.51 1.89 1.44", "C 1.07 -1.21 -0.84", "O -3.67 3.69 -1.45", "O 1.86 3.72 -1.47", "O -2.89 1.07 -1.46", "O -1.98 -1.58 -1.47", "O 2.86 1.18 -1.40", "Mo 2.20 -2.32 -2.57", "Mo -0.47 -2.42 -2.59", "O 3.75 -1.42 -1.46", "Mo 1.39 4.09 -4.84", "Mo -3.15 5.28 -2.60", "Mo -0.44 1.49 -4.82", "Mo -0.52 5.44 -2.67", "Mo -2.27 -1.08 -4.85", "Mo -3.16 1.48 -4.81", "Mo -1.36 4.06 -4.86", "Mo -4.19 0.29 -2.70", "Mo 3.21 2.74 -2.62", "Mo -5.06 2.86 -2.67", "Mo 0.46 -1.06 -4.81", "Mo 4.10 0.19 -2.63", "Mo 2.28 1.53 -4.79", "Mo 2.31 5.30 -2.62", "Mo -3.31 -2.29 -2.73", "O -0.96 -4.06 -1.49"]}, "run_times": ["the ground state of a slab in VASP, in PBEsol and then RPBE and then r²SCAN (87 atoms): 3,713 s on 16 vCPUs (Intel Xeon).", "a core hole of a slab in VASP, in PBEsol and then RPBE and then r²SCAN, 9 runs (87 atoms): 2,241 to 5,441 s each on 16 vCPUs (AMD EPYC, Intel Xeon)."]}